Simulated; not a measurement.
{"formula": "GaAl7N8", "space_group": "Cm", "property": "a dopant's or impurity's charge states, levels and formation energy", "of": {"defect": "interstitial Cl"}, "series": ["Guests between the atoms in GaAl7N8 (Cm)", "Cl between the atoms in different crystals"], "results": {"r²SCAN": {"method": {"name": "r²SCAN supercell at one k-point, searched from several starting structures in PBEsol, with more supplied afterwards, corrected for its size, and set against HSE06's band edges, with the energies of the states that are stable or nearly so from a larger supercell of 128 atoms", "program": "VASP 6.6.1 for the supercells and the alignment of the band edges, and our DFT code for the host's permittivities, gap in HSE06 and competing phases, with our own scripts for the search, the relaxations and the size correction", "known_error": "As it's run here, against 10 measured levels of interstitials (all in Si or Ge), this method was 0.08 eV off on average, or 7% of the gap (18% at worst), where guessing mid-gap is 27% off. Any that it didn't find in the gap (2) count as at its edge. That passed our mark. The tests of the method as it's run here weren't blind: the calculation, and our rules for which values count, were refined after results on those cases had been seen, though nothing was fitted to them. Formation energies were checked only for 8 interstitial 3d metals in Si, and were 0.43 eV (16%) from measured ones on average, and mostly too low.", "formation_energies": "They are VASP's, all raised by 0.02 eV, which is our DFT code's difference from it on single points at a charge of +1, each with its own elements. That is because VASP's PAW files here are lighter. At a charge of +3 the shifted energy still lies about 0.13 eV above our DFT code's."}, "values": {"host_band_gap_in_HSE06_eV": 5.23, "stable_charges": [3, 2, 1, -1], "further_charges_may_be_stable": true, "transition_levels": [{"charges": "+3/+2", "above_valence_band_eV": 0.72, "below_conduction_band_eV": 4.51}, {"charges": "+2/+1", "above_valence_band_eV": 1.49, "below_conduction_band_eV": 3.74}, {"charges": "+1/-1", "above_valence_band_eV": 3.27, "below_conduction_band_eV": 1.96}], "formation_energy_with_fermi_level_at_valence_band_top_eV": {"+4": 3.7, "+3": 3.62, "+2": 4.34, "+1": 5.83, "0": 9.19, "-1": 12.36, "-2": 17.95, "-3": 23.42}, "formation_energy_with_fermi_level_in_mid_gap_eV": 8.44, "growth_for_these_energies": {"favours_the_defect": "most", "chemical_potentials_from_elements_at_0_K_eV": {"Cl": -1.69}, "in_equilibrium_with": ["N₂ gas at 1000 K and 1 bar", "solid GaN from the Materials Project", "solid GaCl₂ (structure by analogy)"]}, "unpaired_electrons": {"+3": 2, "+2": 1, "+1": 0, "-1": 0}, "capture_of_a_carrier": {"charge_before": -1, "captures": "hole", "zero_phonon_line_eV": 3.17, "relaxation_energy_eV": 1.1, "mean_phonon_energy_meV": null, "huang_rhys_factor": null, "classical_barrier_to_nonradiative_capture_eV": null, "emission_peak_if_radiative_eV": 2.07, "emission_width_at_300_K_eV": null}}, "bader_charges": {"method": "Bader's partition of r²SCAN's density in our DFT code, on VASP's structures and spins, in units of e. They are usually much smaller than formal charges.", "by_the_cell's_charge": {"+3": {"guest": -0.89, "nearest_neighbours": [{"element": "Ga", "count": 1, "mean_charge": 1.64, "in_the_perfect_crystal": 1.65}, {"element": "Al", "count": 3, "mean_charge": 2.5, "in_the_perfect_crystal": 2.5}, {"element": "N", "count": 1, "mean_charge": -0.97, "in_the_perfect_crystal": -2.29}]}, "+2": {"guest": -0.99, "nearest_neighbours": [{"element": "Al", "count": 4, "mean_charge": 2.5, "in_the_perfect_crystal": 2.5}, {"element": "N", "count": 1, "mean_charge": -1.13, "in_the_perfect_crystal": -2.5}]}, "+1": {"guest": -0.34, "nearest_neighbours": [{"element": "N", "count": 1, "mean_charge": -1.66, "in_the_perfect_crystal": -2.5}]}, "−1": {"guest": -0.96, "nearest_neighbours": [{"element": "Al", "count": 1, "mean_charge": 2.51, "in_the_perfect_crystal": 2.5}, {"element": "N", "count": 1, "mean_charge": -2.22, "in_the_perfect_crystal": -2.29}]}}}, "second_code": {"method": "Our DFT code repeated the stable states in r²SCAN as single points on VASP's structures and spins, with its own PAW files and its own energies of the elements. It then searched each for a lower electronic state, with the spin free and the atoms held. The structures, the band edges, any change in a larger supercell and any hydrogen-like estimate are taken from the first calculation, so those aren't checked.", "levels_above_valence_band": {"(+3/+2)": {"VASP_eV": 0.72, "dft_eV": 0.76, "difference_as_percent_of_the_gap": 0.8}, "(+2/+1)": {"VASP_eV": 1.49, "dft_eV": 1.57, "difference_as_percent_of_the_gap": 1.6}, "(+1/−1)": {"VASP_eV": 3.27, "dft_eV": 3.24, "difference_as_percent_of_the_gap": -0.5}}, "formation_energy_from_the_elements_in_mid_gap": {"VASP_eV": 6.74, "dft_eV": 6.75, "difference_as_percent": 0.2}, "search_by_charge": {"+3": "It found no state more than 0.05 eV lower.", "+2": "It found no state more than 0.05 eV lower.", "+1": "It found no state more than 0.05 eV lower.", "−1": "It found no state more than 0.05 eV lower."}}, "g0w0": {"method": "Our DFT code ran G₀W₀ from r²SCAN, without spin–orbit coupling, on the host's own cell, with a k-mesh of 3×3×3, and on the defect's closed shells, with the supercell's 64 sites and one k-point. A closed shell's quasiparticle gives the level with the atoms held, and our own code corrects that for the cell's size, taking its charge as a point. VASP's energy of the relaxation that follows is added where an electron leaves, and subtracted where one arrives. A level that takes several electrons at once is the mean of its steps. These levels weren't converged in the cell's size or checked against measurements, and a d or f level can depend strongly on the functional from which G₀W₀ starts.", "host's_gap_eV": 5.96, "levels": {"(+1/−1)": {"r²SCAN's_level_as_percent_of_HSE06's_gap": 63, "G₀W₀'s_level_above_its_valence_band_eV": 3.47, "as_percent_of_its_gap": 58, "steps": [{"from_charge": 1, "to_charge": 0, "G₀W₀'s_level_with_the_atoms_held_eV": 5.78, "r²SCAN's_relaxation_energy_in_the_first_supercell_eV": 2.39, "change_in_a_larger_supercell_eV": 0.33}, {"from_charge": -1, "to_charge": 0, "G₀W₀'s_level_with_the_atoms_held_eV": 1.78, "r²SCAN's_relaxation_energy_in_the_first_supercell_eV": 1.04, "change_in_a_larger_supercell_eV": 0.39}]}}}}, "HSE06": {"method": {"name": "HSE06 supercell at one k-point, with the atoms relaxed from where r²SCAN left them after a search in PBEsol, and from the structures that were supplied afterwards, and corrected for its size, with r²SCAN's changes of energy in a larger supercell of 128 atoms", "program": "Our DFT code, after the semilocal runs in VASP 6.6.1, with our own scripts for the search, the relaxations and the size correction", "known_error": "As it's run here, against 9 measured levels of interstitials (all in Si or Ge), this method was 0.13 eV off on average, or 12% of the gap (28% at worst), where guessing mid-gap is 26% off. Any that it didn't find in the gap (2) count as at its edge. That missed our pass mark, since it lacked over a fifth of the levels. It gave no value for 1 more. The tests of the method as it's run here weren't blind: the calculation, and our rules for which values count, were refined after results on those cases had been seen, though nothing was fitted to them."}, "values": {"host_band_gap_eV": 5.23, "stable_charges": [3, 2, 1, -1], "transition_levels": [{"charges": "+3/+2", "above_valence_band_eV": 0.62, "below_conduction_band_eV": 4.61}, {"charges": "+2/+1", "above_valence_band_eV": 1.54, "below_conduction_band_eV": 3.69}, {"charges": "+1/-1", "above_valence_band_eV": 3.17, "below_conduction_band_eV": 2.06}], "further_charges_may_be_stable": true}}, "DD-RSH-CAM": {"method": {"name": "DD-RSH-CAM supercell at one k-point, with the atoms relaxed from where r²SCAN left them after a search in PBEsol, and from the structures that were supplied afterwards, and corrected for its size, with r²SCAN's changes of energy in a larger supercell of 128 atoms", "program": "Our DFT code, after the semilocal runs in VASP 6.6.1, with our own scripts for the search, the relaxations and the size correction", "known_error": "As it's run here, against 9 measured levels of interstitials (all in Si or Ge), this method was 0.23 eV off on average, or 20% of the gap (54% at worst), and mostly too high, where guessing mid-gap is 26% off. Any that it didn't find in the gap (2) count as at its edge. That missed our pass mark, since it lacked over a fifth of the levels. It gave no value for 1 more. The tests of the method as it's run here weren't blind: the calculation, and our rules for which values count, were refined after results on those cases had been seen, though nothing was fitted to them."}, "values": {"host_band_gap_eV": 5.99, "stable_charges": [4, 3, 2, 1, -1], "further_charges_may_be_stable": true, "transition_levels": [{"charges": "+4/+3", "above_valence_band_eV": 0.45, "below_conduction_band_eV": 5.54}, {"charges": "+3/+2", "above_valence_band_eV": 1.22, "below_conduction_band_eV": 4.76}, {"charges": "+2/+1", "above_valence_band_eV": 2.31, "below_conduction_band_eV": 3.68}, {"charges": "+1/-1", "above_valence_band_eV": 3.77, "below_conduction_band_eV": 2.21}]}}}, "agreement": "The functionals r²SCAN, HSE06 and DD-RSH-CAM agree that this defect can turn positive (a donor level) or negative (an acceptor level), but not on its charges: in r²SCAN and HSE06 it is stable at a charge of +3, +2, +1 and −1; in DD-RSH-CAM at +4, +3, +2, +1 and −1. A level counts here however deep it is, and needn't dope the crystal. Further charges may be stable in each. Of the levels that can be compared, (+2/+1) differs most: r²SCAN, HSE06 and DD-RSH-CAM put it 28%, 29% and 39% of the way up their gaps, and differ by 11% of the gap. These results aren't independent: they share the structures that were supplied, the hybrids otherwise start from r²SCAN's structures and spins, or from each other's, and try no other charge, and r²SCAN takes HSE06's band edges.", "formation_energy_from_the_elements_in_mid_gap": {"about": "The guest comes from its element at 0 K, and any atom that it replaces returns to its own, so no compound limits their chemical potentials. The Fermi level is in the middle of HSE06's gap, and each method has its own lowest charge there. The elements have r²SCAN's structures and magnetic orders in each method, but for weak moments and moves worth under 0.05 eV, and any change that r²SCAN found in a larger supercell is added in each. Unless it's noted otherwise, the r²SCAN and rev-vdW-DF2 values are VASP's, shifted by our DFT code's difference from it on single points in r²SCAN. The HSE06 value comes from the same code and supercells as its levels, with no dispersion forces. The rev-vdW-DF2 value comes from single points in VASP on r²SCAN's structures and spins, at each charge within 0.5 eV of the lowest in r²SCAN. HSE06's and rev-vdW-DF2's formation energies haven't been checked against measurements.", "r²SCAN": {"program": "VASP, shifted towards our DFT code", "charge": 1, "energy_eV": 6.75}, "HSE06": {"program": "our DFT code", "charge": 1, "energy_eV": 6.81, "by_charge_with_fermi_level_at_valence_band_top_eV": {"+3": 2.04, "+2": 2.66, "+1": 4.2, "−1": 10.54}}, "rev-vdW-DF2": {"program": "VASP, shifted towards our DFT code", "charge": 1, "energy_eV": 6.59}, "agreement": {"on_the_sign": "they agree", "spread_eV": 0.22, "spread_as_percent_of_the_mean_size": 3}}, "explaining_quantities": {"about": "These are for the first supercell, and the charges that came out stable, except those whose energy is only an estimate. Each functional relaxes from the last one's structure, and stops once it's predicted to gain under 8 meV more (16 in r²SCAN, after its first step), so distances may be a few hundredths of an Å off its own minimum, or still the last one's. One k-point can split bonds that should be equal, by as much as 6% for a soft centre in a narrow gap, and so a splitting of that size doesn't show a real distortion. A guest's move off its site may be false too. Orbitals are Kohn–Sham ones at the supercell's one k-point, which misses the band edges, and count from that functional's own valence-band top with no correction for the cell's charge, so they aren't transition levels. The nearest atoms needn't all be bonded.", "host_band_edges_on_r²SCAN's_structure_with_the_mean_potentials_aligned": {"r²SCAN": {"valence_band_top_eV": 0.0, "conduction_band_bottom_eV": 4.48}, "HSE06": {"valence_band_top_eV": -0.63, "conduction_band_bottom_eV": 4.59}}, "host_static_permittivity_in_r²SCAN_principal_values": [8.0, 8.0, 9.3], "r²SCAN": {"moments_and_shares": "within VASP's atomic spheres", "by_charge": {"+3": {"nearest_atoms_Å": {"Al": [2.25, 2.28, 2.44], "Ga": [2.32], "N": [2.7]}, "largest_move_of_a_host_atom_Å": 2.7, "the_cell's_moment_μB": 2, "moment_on_the_guest_μB": 0.02, "highest_filled_orbital": {"eV": 0.12, "percent_on_the_guest": 3}, "lowest_empty_orbital": {"eV": 1.9, "percent_on_the_guest": 0}}, "+2": {"nearest_atoms_Å": {"Al": [2.27, 2.28, 2.31, 2.4], "N": [2.69]}, "largest_move_of_a_host_atom_Å": 2.45, "the_cell's_moment_μB": 1, "moment_on_the_guest_μB": 0.0, "highest_filled_orbital": {"eV": 0.53, "percent_on_the_guest": 4}, "lowest_empty_orbital": {"eV": 2.25, "percent_on_the_guest": 0}}, "+1": {"nearest_atoms_Å": {"N": [1.7, 2.27], "Al": [2.12, 2.21]}, "largest_move_of_a_host_atom_Å": 1.0, "the_cell's_moment_μB": 0, "highest_filled_orbital": {"eV": -0.2, "percent_on_the_guest": 6}, "lowest_empty_orbital": {"eV": 4.55, "percent_on_the_guest": 32}}, "-1": {"nearest_atoms_Å": {"Al": [2.03, 2.51, 2.51], "N": [2.26]}, "largest_move_of_a_host_atom_Å": 1.32, "the_cell's_moment_μB": 0, "highest_filled_orbital": {"eV": 1.41, "percent_on_the_guest": 22}, "lowest_empty_orbital": {"eV": 5.27, "percent_on_the_guest": 1}}}}, "HSE06": {"moments_and_shares": "Hirshfeld's and Voronoi's, in our DFT code", "by_charge": {"+3": {"nearest_atoms_Å": {"Al": [2.25, 2.28, 2.43], "Ga": [2.32], "N": [2.71]}, "largest_move_of_a_host_atom_Å": 2.71, "the_cell's_moment_μB": 2, "moment_on_the_guest_μB": 0.03, "highest_filled_orbital": {"eV": 0.08, "percent_on_the_guest": 3}, "lowest_empty_orbital": {"eV": 2.96, "percent_on_the_guest": 0}}, "+2": {"nearest_atoms_Å": {"Al": [2.28, 2.29, 2.32, 2.4], "N": [2.69]}, "largest_move_of_a_host_atom_Å": 2.45, "the_cell's_moment_μB": 1, "moment_on_the_guest_μB": 0.0, "highest_filled_orbital": {"eV": 0.48, "percent_on_the_guest": 4}, "lowest_empty_orbital": {"eV": 3.27, "percent_on_the_guest": 1}}, "+1": {"nearest_atoms_Å": {"N": [1.68, 2.27], "Al": [2.15, 2.22]}, "largest_move_of_a_host_atom_Å": 1.01, "the_cell's_moment_μB": 0, "highest_filled_orbital": {"eV": -0.22, "percent_on_the_guest": 5}, "lowest_empty_orbital": {"eV": 5.72, "percent_on_the_guest": 25}}, "-1": {"nearest_atoms_Å": {"Al": [2.03, 2.5, 2.5], "N": [2.26]}, "largest_move_of_a_host_atom_Å": 1.31, "the_cell's_moment_μB": 0, "highest_filled_orbital": {"eV": 1.33, "percent_on_the_guest": 19}, "lowest_empty_orbital": {"eV": 6.04, "percent_on_the_guest": 1}}}}, "DD-RSH-CAM": {"moments_and_shares": "Hirshfeld's and Voronoi's, in our DFT code", "by_charge": {"+4": {"nearest_atoms_Å": {"Al": [2.25, 2.26, 2.27, 2.41], "N": [2.62]}, "largest_move_of_a_host_atom_Å": 2.4, "the_cell's_moment_μB": 1, "moment_on_the_guest_μB": 0.01, "highest_filled_orbital": {"eV": -0.05, "percent_on_the_guest": 1}, "lowest_empty_orbital": {"eV": 3.76, "percent_on_the_guest": 2}}, "+3": {"nearest_atoms_Å": {"Al": [2.25, 2.29, 2.43], "Ga": [2.32], "N": [2.71]}, "largest_move_of_a_host_atom_Å": 2.72, "the_cell's_moment_μB": 2, "moment_on_the_guest_μB": 0.02, "highest_filled_orbital": {"eV": -0.12, "percent_on_the_guest": 3}, "lowest_empty_orbital": {"eV": 4.19, "percent_on_the_guest": 0}}, "+2": {"nearest_atoms_Å": {"Al": [2.28, 2.29, 2.32, 2.41], "N": [2.69]}, "largest_move_of_a_host_atom_Å": 2.45, "the_cell's_moment_μB": 1, "moment_on_the_guest_μB": 0.0, "highest_filled_orbital": {"eV": 0.47, "percent_on_the_guest": 4}, "lowest_empty_orbital": {"eV": 4.5, "percent_on_the_guest": 1}}, "+1": {"nearest_atoms_Å": {"N": [1.66, 2.28], "Al": [2.14, 2.22]}, "largest_move_of_a_host_atom_Å": 1.0, "the_cell's_moment_μB": 0, "highest_filled_orbital": {"eV": -0.24, "percent_on_the_guest": 5}, "lowest_empty_orbital": {"eV": 6.73, "percent_on_the_guest": 11}}, "-1": {"nearest_atoms_Å": {"Al": [2.03, 2.51, 2.51], "N": [2.26]}, "largest_move_of_a_host_atom_Å": 1.31, "the_cell's_moment_μB": 0, "highest_filled_orbital": {"eV": 1.31, "percent_on_the_guest": 19}, "lowest_empty_orbital": {"eV": 6.91, "percent_on_the_guest": 1}}}}}, "structure": {"host": {"relaxed_in": "r²SCAN", "relaxed_by": "our DFT code", "cell": {"a": 10.019, "b": 6.231, "c": 7.364, "beta": 132.87}, "sites": [["Ga", "2a", 0, 0, 0], ["Al", "2a", 0.0854, 0, 0.6667], ["Al", "2a", 0.5012, 0, 0.0005], ["Al", "2a", 0.5827, 0, 0.666], ["Al", "4b", 0.2511, 0.2502, 0.5008], ["Al", "4b", 0.3348, 0.2494, 0.1681], ["N", "2a", 0.3109, 0, 0.0007], ["N", "2a", 0.3929, 0, 0.6667], ["N", "2a", 0.8052, 0, 1], ["N", "2a", 0.8928, 0, 0.6602], ["N", "4b", 0.0613, 0.2506, 0.5008], ["N", "4b", 0.1471, 0.2548, 0.1709]], "starting_structure": "an ordered model of a disordered alloy, made by putting other elements into a structure from the Materials Project or the Crystallography Open Database and relaxing it with the learned potential PET-OMat"}, "defect_in_r²SCAN": {"supercell_vectors_Å": [[-5.009, -6.231, -5.396], [5.009, -6.231, 5.396], [-5.01, -6.231, 5.398]], "the_16_nearest_atoms_from_the_guest_by_charge_Å": {"+3": [["Al", -0.78, -1.81, -1.07], ["Al", -0.77, 0.04, 2.14], ["Ga", -0.78, 1.9, -1.08], ["Al", 2.42, 0.1, -0.22], ["N", 2.13, 0.52, 1.57], ["N", 2.45, -1.56, -0.91], ["N", -0.03, -3.07, 0.01], ["N", -0.01, -1.53, 2.7], ["N", -0.05, -1.55, -2.72], ["N", -2.6, -1.53, -0.91], ["Al", -3.17, 0.02, 0.0], ["N", -0.02, 3.18, 0.05], ["N", -0.01, 1.59, -2.76], ["N", -2.61, 0.02, 1.83], ["N", -2.65, 1.6, -0.9], ["N", 2.55, 1.71, -1.0]], "+2": [["Al", -0.95, -1.75, -1.1], ["Al", -0.94, 0.07, 2.08], ["Al", 2.31, 0.07, -0.05], ["Al", -0.84, 1.94, -1.12], ["N", -2.39, 1.08, -0.61], ["N", 2.31, 0.11, 1.79], ["N", 2.38, -1.5, -1.01], ["N", 2.39, 1.67, -0.96], ["N", -0.18, -3.06, -0.09], ["N", -0.18, -1.47, 2.72], ["N", -0.2, -1.52, -2.75], ["N", -0.2, 1.62, 2.71], ["N", -0.14, 3.24, -0.07], ["N", -0.15, 1.69, -2.78], ["N", -2.77, -1.58, -0.94], ["N", -2.77, 0.01, 1.86]], "+1": [["N", -1.57, 0.56, -0.35], ["Al", 2.03, 0.53, -0.34], ["Al", -1.7, -1.23, 0.69], ["N", 1.85, -1.14, 0.67], ["Al", -1.66, 2.14, 0.65], ["N", -0.91, -1.11, 2.41], ["Al", -1.63, 0.49, -2.23], ["Al", 1.04, -1.1, 2.39], ["N", -0.96, -2.65, -0.28], ["N", 1.82, 2.08, 0.65], ["Ga", 1.03, -2.64, -0.29], ["N", 1.79, 0.49, -2.18], ["N", -0.89, 2.01, 2.36], ["Al", 1.04, 2.02, 2.36], ["N", -0.88, -1.06, -2.98], ["Al", 1.05, -1.06, -2.99]], "-1": [["Al", 2.03, 0.0, 0.03], ["N", -2.26, 0.0, 0.05], ["Al", -1.79, -1.54, -0.86], ["Al", -1.79, 1.54, -0.86], ["Ga", -1.81, 0.0, 1.87], ["N", 1.85, -1.67, -0.94], ["N", 1.85, 1.67, -0.94], ["N", 1.85, 0.0, 1.96], ["N", -0.97, -1.51, -2.58], ["N", -0.97, 1.51, -2.58], ["Al", 0.97, -1.55, -2.6], ["Al", 0.96, -3.04, -0.01], ["Al", 0.97, 1.56, -2.6], ["Al", 0.96, 3.04, -0.01], ["N", -0.99, -3.04, 0.01], ["N", -0.99, 3.04, 0.0]]}}}, "notes": {"on all the methods": ["Charges from +4 to −3 were calculated, in a supercell of 64 atoms whose images lie 9.6 Å apart. There, at one mean-value k-point, away from Γ, VASP relaxed 115 defect structures with PBEsol, and then, with r²SCAN, the best at each charge that the defect held. A relaxation stops, often at its first step in the second functional, once it is predicted to gain under 4 meV more in the first or 8 meV in the second (16 after its first step), and that gain is counted. One that runs out of steps may have up to 50 meV left. The size correction (after Kumagai and Oba) uses a static permittivity of 8.0 to 9.3 by axis. Of the structures in PBEsol, 48 began from random places, at charges of +1, 0, −1 and −2. Where PBEsol left other forms near the best there, the lowest few were relaxed in r²SCAN too. Last, six in PBEsol began from the best structure of a nearby charge. That stage, with its finds carried to nearby charges, lowered the first supercell's own state by 0.24 eV at −1, 0.13 eV at −2 and 0.20 eV at −3. Since the first supercell's size can decide between close structures, five more of them, at charges of +1, 0 and −1, were relaxed in r²SCAN in a larger one too. No clearly lower state came of that. After all that, three more structures were supplied, since other runs of ours suggested a lower state or a further stable charge. At +3 and +2 there were two that we had reached by relaxations, at this charge or others, from a starting structure with the guest in a host atom's place and that atom beside it. At +4 there was one that we had reached by relaxations, at this charge or others, from a structure that our searches by DFT had found for another guest in this crystal. Each was relaxed in r²SCAN in the first supercell and, if it was sound there, in the larger one, which decides. At +4, +3 and +2 it gave the only state that the defect holds by itself in r²SCAN. This study's search in PBEsol hadn't reached +4, +3 and +2. Each form that we had reached so was also tried in PBEsol at any nearby charge where it seemed promising, and only the best were supplied.", "But for what was supplied, only its likeliest places and some random ones were calculated, so a lower one may have been missed.", "A guest that takes a host atom's site, and leaves that atom between the others, can count as this defect too, but the search often misses such forms. The values aren't compared with those of the two as separate defects, which may cost less.", "At a charge of −1 the larger supercell changed the energy by far more than is usual, so the two cells may have relaxed to different structures, and the energies and levels there are less sure.", "Only the nearest neighbours are listed, so longer bonds may be left out.", "Every value leaves out spin–orbit coupling, which in r²SCAN hardly changes the host's gap.", "The host was relaxed with its symmetry kept. On a coarser k-mesh that both codes took, VASP's gap with the supercell's PAW files differs from our DFT code's in HSE06 by −0.008 eV (−0.2%), and in DD-RSH-CAM by −0.045 eV (−0.7%). The conduction-band bottom is set by our DFT code's gap, so depths below it from VASP's cells would change by as much against VASP's own.", "DD-RSH-CAM's share of exact exchange comes from the electronic permittivity in r²SCAN, and wasn't made self-consistent. Fitted to the screening in the random-phase approximation on r²SCAN's bands, its inverse range is 1.44 Å⁻¹.", "The search can still miss a lower structure. In 91 settled defects of a random sample, twelve further random starting structures at each charge that they held lowered the least energy at some Fermi level by over 0.1 eV in 11, in r²SCAN's first supercell. The median of those falls was 0.4 eV (17% of the gap), and the largest 1.9 eV. Counting unstable charges too, 27 of 424 states fell by over 0.1 eV. This record's values include no such further random structures.", "At a charge of −1, −2 and −3, the stage with random starts replaced the search's earlier state, for a gain of under 0.5 eV. That earlier state may not have gone on to any larger supercell or hybrid, where it could be the lower. ", "To scale any error here, 0.1 eV is 1.9% of this crystal's gap in HSE06. The tests and other runs of ours that the methods' notes cite mostly used earlier builds of the programs."], "on r²SCAN": ["Aligned by the mean electrostatic potential, HSE06's valence-band top lies 0.63 eV below r²SCAN's, and its conduction-band bottom 0.11 eV above r²SCAN's, whose gap is 4.48 eV with the supercell's settings. Unless it is said below, a deep level stays put while those edges move, so its depth changes by that edge's shift.", "With r²SCAN, VASP also relaxed the states that are stable or nearly so in a larger supercell, of 128 atoms whose images lie 11.8 Å apart, and corrected them likewise. That changed their energies by +0.06 eV at +4, −0.03 eV at +3, −0.07 eV at +2, +0.10 eV at +1, +0.43 eV at 0 and +0.82 eV at −1. The results include those changes, while the structures are the first cell's. Any other charge takes the change of the nearest one that was repeated. Counting from the valence-band top, the first cell alone gave (+4/+3) at 0.02 eV; (+3/+2) at 0.76 eV; (+2/+1) at 1.32 eV; (+1/−1) at 2.91 eV. A still larger cell might move (+2/+1) and (+1/−1) by up to as much again, either way.", "The level (+1/−1) takes more than one electron at once, but there the charge 0 lies 0.10 eV higher, so near that a negative U isn't shown.", "At a charge of −1, it has 1 Al at 2.03 Å and 1 N at 2.26 Å, and one N atom has moved 1.3 Å away from it. At a charge of +1, it has 1 N at 1.70 Å, and one Al atom has moved 1.0 Å away from it. At a charge of +2, with one unpaired electron and 61% of the atoms' spin on one N, it has 4 Al at 2.27 to 2.40 Å and 1 N at 2.69 Å, and one N atom has moved 2.5 Å away from it, and two N have formed a bond of 1.39 Å. At a charge of +3, with two unpaired electrons and 82% of the atoms' spin on two N, it has 3 Al at 2.25 to 2.44 Å, 1 Ga at 2.32 Å and 1 N at 2.70 Å, and one N atom has moved 2.7 Å away from it, and two N have formed a bond of 1.29 Å.", "At a charge of −3 it or the atoms near it can rearrange, but the best such structure that was found misses being stable by 0.60 eV where it comes nearest: it has 3 Al at 2.04 to 2.43 Å and 1 N at 2.28 Å, and one N atom has moved 1.4 Å away from it.", "These energies put the crystal 2 meV per atom above its competing phases of other formulas, which is within the functional's error, so it is taken as level with them, which narrows the chemical potentials' range or fixes them. From its element at 0 K, whatever else that would form, it costs 1.69 eV less.", "At a charge of −1 the defect can capture a hole from the valence-band top, which frees 3.17 eV. The atoms then rearrange, by 23.4 amu^½ Å in mass-weighted distance, and give 1.10 eV to phonons, so the emission peaks at 2.07 eV. That relaxation includes its change of +0.06 eV from the first supercell to the larger one in r²SCAN, since that cell changed the two charges' energies unequally. Of the first supercell's 1.04 eV, 0.23 eV is the correction for the cell's size, mostly for the ions' polarisation beyond it. The motion and its forces are only those within the cell. An atom moves by 1.5 Å or more, even to the nearest copy of the final structure. Any error in HSE06's gap passes into these energies. So this capture's relaxation probably includes a step from one well to another, which one pair of parabolas doesn't describe, and no phonon energy, Huang–Rhys factor, barrier or width is given. This capture is at the level (0/−1), 3.17 eV above the valence-band top and 2.06 eV below the conduction-band bottom. That isn't among the levels above, since the state at a charge of 0 misses being stable by 0.10 eV where it comes nearest. In that state, with one unpaired electron and 71% of the atoms' spin on one N and one Cl, it has 1 N at 2.07 Å and 3 Al at 2.08 to 2.38 Å, and one N atom has moved 1.1 Å away from it. In our tests of an earlier version of this method in GaN, emission peaks were 0.15 to 0.9 eV too low, or 4 to 26% of its gap.", "Cl₂ and N₂ are taken as no richer than at 1000 K and 1 bar, and all else is at 0 K.", "The size correction reaches 4.5 eV in the first supercell, so the energy at a charge of +4, +3 and +2 is less sure. HSE06 often makes so wide a gap too narrow, by a few tenths of an eV or, in the widest, by over 2 eV, so levels may lie further from one edge or both than is given, and one just inside the true gap may be missed. The edges' error also passes into the formation energies of charged states, and of those with a shallow or localised carrier.", "The search was cut short on the side of more positive charges, so one that isn't counted may be stable near the valence band.", "The chemical potentials rest on energies at 0 K in r²SCAN, by our DFT code, of the elements, the host and any competing phases, each relaxed within its symmetry and searched for lower magnetic states in small cells. Those phases were picked from lists of known and predicted crystals by earlier calculations and learned potentials' estimates, so one may have been missed. Unmeasured cells that seem to be only the host with a little of the guest weren't counted.", "At a charge of +3 and +2 it has in effect taken one N's site in the first supercell, so the atom without a site is the host's."], "on HSE06": ["Our DFT code then relaxed the perfect cell and eight of the defect's structures in HSE06, on the same lattice. The perfect cell's atoms moved by up to 0.01 Å, which gained 0.01 eV, and the defect's structures were given the same moves beforehand. The valence-band top and the gap of 5.23 eV are HSE06's by our DFT code for the crystal's own cell, whose atoms were relaxed likewise, but on a k-mesh and with its symmetry kept. That hardly changed the gap.", "At each structure's end our DFT code searched for a lower electronic state, with the net spin free. The atoms were held in that search, so it can miss a state that is lower only once they have moved. For the states that count it found none more than 0.03 eV lower.", "Last, this hybrid relaxed the defect straight from each supplied structure. At +4, +3 and +2 that gave the state that counts, whose gain on relaxing is from there.", "With r²SCAN, VASP also relaxed the states that are stable or nearly so in a larger supercell, of 128 atoms whose images lie 11.8 Å apart, and corrected them likewise. That changed their energies by +0.06 eV at +4, −0.03 eV at +3, −0.07 eV at +2, +0.10 eV at +1, +0.43 eV at 0 and +0.82 eV at −1. HSE06 wasn't run in that cell, and its energies at those charges are given the same changes. A still larger cell might move a level by up to as much again, either way. Any other charge takes the change of the nearest one that was repeated.", "As the Fermi level rises through the gap, the defect's charge goes from +3 to +2, then +1, then −1. (+3/+2) lies 0.62 eV above the valence-band top and 4.61 eV below the conduction-band bottom. (+2/+1) lies 1.54 eV above the valence-band top and 3.69 eV below the conduction-band bottom. (+1/−1) lies 3.17 eV above the valence-band top and 2.06 eV below the conduction-band bottom. It takes more than one electron at once (negative U), and there the charge 0 lies 0.22 eV higher.", "Counting from the valence-band top, the study from r²SCAN's energies, in the same gap, has (+3/+2) at 0.72 eV; (+2/+1) at 1.49 eV; (+1/−1) at 3.27 eV.", "At a charge of −1, it has 1 Al at 2.03 Å and 1 N at 2.26 Å, and one N atom has moved 1.3 Å away from it. At a charge of +1, it has 1 N at 1.68 Å, and one Al atom has moved 1.0 Å away from it. At a charge of +2, with one unpaired electron and 55% of the atoms' spin on one N, it has 4 Al at 2.28 to 2.40 Å and 1 N at 2.69 Å, and one N atom has moved 2.5 Å away from it, and two N have formed a bond of 1.38 Å. At a charge of +3, with two unpaired electrons and 74% of the atoms' spin on two N, it has 3 Al at 2.25 to 2.43 Å, 1 Ga at 2.32 Å and 1 N at 2.71 Å, and one N atom has moved 2.7 Å away from it, and two N have formed a bond of 1.27 Å.", "At a charge of −3 it can rearrange, but the best such structure that was found misses being stable by 0.51 eV where it comes nearest: it has 3 Al at 2.05 to 2.42 Å and 1 N at 2.29 Å, and one N atom has moved 1.4 Å away from it.", "The defect's own relaxation in HSE06 gained 0.07 eV at +4, 0.04 eV at +3, 0.03 eV at +2, 0.02 eV at +1, 0.01 eV at 0, 0.02 eV at −1, 0.02 eV at −2 and 0.02 eV at −3.", "The following capture's numbers are only for information, and aren't settled, since one of its two states isn't counted as stable. At a charge of −1 the defect can capture a hole from the valence-band top, which frees 2.95 eV. The atoms then rearrange, by 23.4 amu^½ Å in mass-weighted distance, and give 1.20 eV to phonons, so the emission peaks at 1.76 eV. That relaxation includes its change of +0.06 eV from the first supercell to the larger one in r²SCAN, since that cell changed the two charges' energies unequally. Of the first supercell's 1.14 eV, 0.23 eV is the correction for the cell's size, mostly for the ions' polarisation beyond it. The motion and its forces are only those within the cell. An atom moves by 1.5 Å or more, even to the nearest copy of the final structure. Any error in HSE06's gap passes into these energies. So this capture's relaxation probably includes a step from one well to another, which one pair of parabolas doesn't describe, and no phonon energy, Huang–Rhys factor, barrier or width is given. This capture is at the level (0/−1), 2.95 eV above the valence-band top and 2.27 eV below the conduction-band bottom. That isn't among the levels above, since the state at a charge of 0 misses being stable by 0.22 eV where it comes nearest. In that state, with one unpaired electron and 67% of the atoms' spin on one N and one Cl, it has 1 N at 2.05 Å and 3 Al at 2.09 to 2.38 Å, and one N atom has moved 1.0 Å away from it.", "HSE06 often makes so wide a gap too narrow, by a few tenths of an eV or, in the widest, by over 2 eV, so levels may lie further from one edge or both than is given, and one just inside the true gap may be missed.", "The search was cut short on the side of more positive charges, so one that isn't counted may be stable near the valence band.", "The search can miss holes that are trapped on separate anions, and the hybrid was given a further start for them only where its notes say so, on one choice of atoms. So a state with several holes may lie lower than any here, by some tenths of an eV or more, which would move or add levels on the valence band's side.", "At a charge of +3 and +2 it has in effect taken one N's site in the first supercell, so the atom without a site is the host's."], "on DD-RSH-CAM": ["Our DFT code then relaxed the perfect cell and eight of the defect's structures in DD-RSH-CAM, on the same lattice. The perfect cell's atoms moved by up to 0.01 Å, which gained 0.00 eV, and the defect's structures were given the same moves beforehand. The valence-band top and the gap of 5.99 eV are DD-RSH-CAM's by our DFT code for the crystal's own cell, whose atoms were relaxed likewise, but on a k-mesh and with its symmetry kept. That hardly changed the gap. DD-RSH-CAM's share of exact exchange falls from 100% at short range to 23% at long range, which is the inverse of the crystal's electronic permittivity, and is half way between at 0.3 Å.", "At each structure's end our DFT code searched for a lower electronic state, with the net spin free. The atoms were held in that search, so it can miss a state that is lower only once they have moved. For the states that count it found none more than 0.03 eV lower.", "Last, this hybrid relaxed the defect straight from each supplied structure. At +4, +3 and +2 that gave the state that counts, whose gain on relaxing is from there.", "With r²SCAN, VASP also relaxed the states that are stable or nearly so in a larger supercell, of 128 atoms whose images lie 11.8 Å apart, and corrected them likewise. That changed their energies by +0.06 eV at +4, −0.03 eV at +3, −0.07 eV at +2, +0.10 eV at +1, +0.43 eV at 0 and +0.82 eV at −1. DD-RSH-CAM wasn't run in that cell, and its energies at those charges are given the same changes. A still larger cell might move a level by up to as much again, either way. Any other charge takes the change of the nearest one that was repeated.", "As the Fermi level rises through the gap, the defect's charge goes from +4 to +3, then +2, then +1, then −1. (+4/+3) lies 0.45 eV above the valence-band top and 5.54 eV below the conduction-band bottom. (+3/+2) lies 1.22 eV above the valence-band top and 4.76 eV below the conduction-band bottom. (+2/+1) lies 2.31 eV above the valence-band top and 3.68 eV below the conduction-band bottom. (+1/−1) lies 3.77 eV above the valence-band top and 2.21 eV below the conduction-band bottom. It takes more than one electron at once (negative U), and there the charge 0 lies 0.17 eV higher.", "Counting from the valence-band top, the study from r²SCAN's energies, in HSE06's gap of 5.2 eV, has (+3/+2) at 0.72 eV; (+2/+1) at 1.49 eV; (+1/−1) at 3.27 eV. That puts (+3/+2) 4.51 eV, (+2/+1) 3.74 eV and (+1/−1) 1.96 eV below HSE06's conduction-band bottom.", "At a charge of −1, it has 1 Al at 2.03 Å and 1 N at 2.26 Å, and one N atom has moved 1.3 Å away from it. At a charge of +1, it has 1 N at 1.66 Å, and one Al atom has moved 1.0 Å away from it. At a charge of +2, with one unpaired electron and 58% of the atoms' spin on one N, it has 4 Al at 2.28 to 2.41 Å and 1 N at 2.69 Å, and one N atom has moved 2.4 Å away from it, and two N have formed a bond of 1.37 Å. At a charge of +3, with two unpaired electrons and 77% of the atoms' spin on two N, it has 3 Al at 2.25 to 2.43 Å, 1 Ga at 2.32 Å and 1 N at 2.71 Å, and one N atom has moved 2.7 Å away from it, and two N have formed a bond of 1.27 Å. At a charge of +4, with one unpaired electron and 77% of the atoms' spin on two N, it has 4 Al at 2.25 to 2.41 Å and 1 N at 2.62 Å, and one N atom has moved 2.4 Å away from it, and two N have formed a bond of 1.16 Å.", "At a charge of −3 it can rearrange, but the best such structure that was found misses being stable by 0.27 eV where it comes nearest: it has 3 Al at 2.04 to 2.43 Å and 1 N at 2.28 Å, and one N atom has moved 1.4 Å away from it.", "The defect's own relaxation in DD-RSH-CAM gained 0.12 eV at +4, 0.06 eV at +3, 0.04 eV at +2, 0.03 eV at +1, 0.02 eV at 0, 0.02 eV at −1, 0.03 eV at −2 and 0.03 eV at −3.", "The following capture's numbers are only for information, and aren't settled, since one of its two states isn't counted as stable. At a charge of −1 the defect can capture a hole from the valence-band top, which frees 3.60 eV. The atoms then rearrange, by 23.4 amu^½ Å in mass-weighted distance, and give 1.35 eV to phonons, so the emission peaks at 2.26 eV. That relaxation includes its change of +0.06 eV from the first supercell to the larger one in r²SCAN, since that cell changed the two charges' energies unequally. Of the first supercell's 1.29 eV, 0.24 eV is the correction for the cell's size, mostly for the ions' polarisation beyond it. The motion and its forces are only those within the cell. An atom moves by 1.5 Å or more, even to the nearest copy of the final structure. Any error in DD-RSH-CAM's gap passes into these energies. So this capture's relaxation probably includes a step from one well to another, which one pair of parabolas doesn't describe, and no phonon energy, Huang–Rhys factor, barrier or width is given. This capture is at the level (0/−1), 3.60 eV above the valence-band top and 2.38 eV below the conduction-band bottom. That isn't among the levels above, since the state at a charge of 0 misses being stable by 0.17 eV where it comes nearest. In that state, with one unpaired electron and 70% of the atoms' spin on one N and one Cl, it has 1 N at 2.05 Å and 3 Al at 2.09 to 2.37 Å, and one N atom has moved 1.0 Å away from it.", "The study stops at a charge of +4, though the defect may have more electrons to lose. So a level may be missing where the Fermi level is low.", "The search can miss holes that are trapped on separate anions, and the hybrid was given a further start for them only where its notes say so, on one choice of atoms. So a state with several holes may lie lower than any here, by some tenths of an eV or more, which would move or add levels on the valence band's side.", "At a charge of +4, +3 and +2 it has in effect taken one N's site in the first supercell, so the atom without a site is the host's."]}, "run_times": ["HSE06 single point, with a search for lower states, in our DFT code, 2 runs (64 to 65 atoms): 99 to 140 s each on 8 vCPUs (AMD EPYC).", "HSE06 relaxation, with a search for lower states, in our DFT code, 7 runs (64 to 65 atoms): 53 to 855 s each on 8 vCPUs (AMD EPYC, Intel Xeon).", "HSE06 band edges of the host in our DFT code (16 atoms): 16 s on 16 vCPUs (AMD EPYC).", "HSE06 relaxation of the host's own cell in our DFT code (16 atoms): 155 s on 8 vCPUs (Intel Xeon).", "HSE06 band edges of the host in our DFT code (16 atoms): 84 s on 8 vCPUs (Intel Xeon).", "DD-RSH-CAM single point, with a search for lower states, in our DFT code, 2 runs (64 to 65 atoms): 124 to 216 s each on 8 vCPUs (AMD EPYC).", "DD-RSH-CAM relaxation, with a search for lower states, in our DFT code, 7 runs (64 to 65 atoms): 70 to 1,437 s each on 8 vCPUs (AMD EPYC, Intel Xeon).", "DD-RSH-CAM band edges of the host in our DFT code (16 atoms): 28 s on 16 vCPUs (AMD EPYC).", "DD-RSH-CAM relaxation of the host's own cell in our DFT code (16 atoms): 94 s on 8 vCPUs (AMD EPYC).", "DD-RSH-CAM band edges of the host in our DFT code (16 atoms): 79 s on 8 vCPUs (AMD EPYC).", "HSE06 relaxation, with a search for lower states, in our DFT code, 3 runs (65 atoms): 16 to 19 s each on one H100.", "DD-RSH-CAM relaxation, with a search for lower states, in our DFT code, 3 runs (65 atoms): 22 to 27 s each on one H100.", "HSE06 single point of a reference in our DFT code (2 atoms): 6 s on 8 vCPUs (AMD EPYC).", "r²SCAN single point, with a search for lower states, in our DFT code, 5 runs (64 to 65 atoms): 20 to 82 s each on 8 vCPUs (AMD EPYC, AMD EPYC 9755).", "r²SCAN single point of a reference in our DFT code (2 atoms): 5 s on 8 vCPUs (AMD EPYC).", "G₀W₀ of the host in our DFT code (16 atoms): 24 s on 16 vCPUs (AMD EPYC).", "G₀W₀ of a doped supercell in our DFT code, 2 runs (65 atoms): 29 to 114 s each on 16 vCPUs (Intel Xeon)."]}